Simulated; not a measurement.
{"formula": "KAg2PSe3S", "space_group": "Cm", "property": "band gap", "method": {"name": "HSE06, without phonons or spin–orbit coupling, but for the values that name the coupling", "program": "dft", "known_error": "In our tests on 80 compounds of Cu or Ag, HSE06 missed the measured gap by 0.35 eV on average, and was usually too narrow."}, "notes": ["Coordinates of k are in the reciprocal axes of the conventional cell."], "values": {"band_gap_eV": 1.48, "gap_type": "indirect", "valence_top_at": "zone-boundary point k = (1, 0, −0.5)", "conduction_bottom_at": "Γ", "least_direct_gap_eV": 1.87, "least_direct_gap_at": "zone-boundary point k = (1, 0, −0.5)", "band_gap_with_spin_orbit_eV": 1.48}, "structure": {"cell": {"a": 8.324, "b": 9.743, "c": 6.325, "beta": 130.02}, "sites": [["K", "2a", 0, 0, 0], ["Ag", "4b", 0.0139, 0.2564, 0.5034], ["P", "2a", 0.5115, 0, 0.0224], ["Se", "2a", 0.177, 0, 0.6419], ["Se", "4b", 0.1549, 0.311, 0.012], ["S", "2a", 0.5505, 0, 0.377]], "relaxed_in": "r²SCAN+rVV10", "starting_structure": "a calculated one from the Open Quantum Materials Database"}, "ground_state": {"method": "r²SCAN+rVV10", "program": "dft", "energy_above_hull_meV_per_atom": 6, "band_gap_eV": 0.88, "magnetic_order": "none"}, "notes_on_the_results": {"notes": ["Spin–orbit coupling doesn't change the gap in r²SCAN on this structure, and so is taken not to change HSE06's."]}, "run_times": {"this_property": ["HSE06 single point with band energies (8 atoms, 90 k-points, bands at 2 k-points): 62 s on 16 vCPUs (Intel Xeon).", "r²SCAN single point, 2 runs (8 atoms): 26 s (60 k-points) and 36 s (192 k-points) on 4 vCPUs (Intel Xeon).", "r²SCAN single point with band energies (8 atoms, 5×5×5 k-mesh, bands at 203 k-points): 19 s on 16 vCPUs (Intel Xeon).", "r²SCAN single point with band energies, 2 runs (8 atoms, 5×5×5 k-mesh, bands at 22 k-points): 23 s each on 4 vCPUs (Intel Xeon).", "r²SCAN+SOC single point with band energies (8 atoms, 72 k-points, with a search for the band edges over many further k-points): 54 s on 16 vCPUs (Intel Xeon).", "Together these used 43 vCPU-minutes.", "Of these, the runs added for a study of the band edges with spin–orbit coupling (methods run: r²SCAN, r²SCAN+SOC) used 27 vCPU-minutes.", "A calculation may also rest on runs that weren't added for it."]}}